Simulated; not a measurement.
{"formula": "ScHf2Zn9", "space_group": "R-3m", "property": "a calculation that gave no result", "of": {"calculation": "magnetocrystalline anisotropy", "settings": {"functional": "r2SCAN", "self-consistent": false}}, "method": {"name": "magnetocrystalline anisotropy, for the crystal as relaxed in r²SCAN", "program": "dft"}, "notes": ["The remaining notes are on the crystal's structure and ground state.", "r²SCAN can give a metal moments that are too large, or that the real one lacks, and can choose the wrong order."], "structure": {"cell": {"a": 5.163, "c": 24.655}, "sites": [["Sc", "3a", 0, 0, 0], ["Hf", "6c", 0, 0, 0.1437], ["Zn", "3b", 0, 0, 0.5], ["Zn", "6c", 0, 0, 0.3349], ["Zn", "18h", 0.1632, 0.8368, 0.2488]], "relaxed_in": "r²SCAN", "starting_structure": "a calculated one from the Alexandria database"}, "ground_state": {"method": "r²SCAN", "program": "dft", "energy_above_hull_meV_per_atom": 3, "magnetic_order": "ferromagnetic"}, "notes_on_the_results": {"notes": ["The anisotropy is not settled, since the spins' response to spin–orbit coupling could not be solved."]}, "run_times": {"this_calculation": ["r²SCAN single point with force-theorem magnetic anisotropy, stopped by an error (12 atoms, 196 k-points, spin-polarised): 33 s on 16 vCPUs (AMD EPYC)."]}}